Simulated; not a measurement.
{"formula": "Si", "space_group": "P6_3/mmc", "property": "orbital make-up of the electronic states", "method": {"name": "r²SCAN, with Löwdin's projections of the states", "program": "our DFT code", "known_error": "In our tests on 61 crystals, our DFT code and VASP agreed within 0.05 eV on a centre and 1 point on a share nine times in ten, but another choice of orbitals often changes a share by 10 to 60% of itself, and typically moves a centre by 0.1 eV, or by 0.3 for an early metal's d and 0.7 for a metal's p."}, "notes": ["Our DFT code projects the states on free atoms' orbitals, made orthogonal by Löwdin's method, and our own script averages over energy, so counts and shares are approximate.", "A shell's centre is the mean energy of the middle 80% of its filled states, over all its element's atoms, and its marks are the means around their 10% and 90% points. Its count includes its share of the bonds, so a formally empty shell has one too.", "Energies are from the valence-band top, and states are counted down to −17 eV. A shell may have gaps between its marks, so its centre is a mean and needn't be a level. Weight in a distant band can pull a mark far out, and the centre too.", "The shares of the highest filled and the lowest empty state are means over any states that are degenerate with them. Those within 0.3 eV can differ, since a flatter band nearby can outweigh that state.", "The rest of the states lies in shells that aren't named, such as most elements' outer s, or in no orbital, as between the atoms.", "The remaining notes are on the crystal's structure and ground state.", "A crystal with this formula and space group has been made, but this one began from another, predicted structure, and needn't have the same arrangement of atoms.", "The gap in r²SCAN is typically 20 to 30% too narrow, by our tests."], "caution": "The crystal's structure or ground state is in some doubt; see the notes after the results.", "values": {"filled_shells": {"Si 3p": {"electrons_per_atom": 2.8, "centre_eV": -2.7, "lower_mark_eV": -7.6, "upper_mark_eV": -0.4}}, "shares_within_0.3_eV_of_the_valence_band_top_percent": {"Si 3p": 98, "the rest": 2}, "shares_within_0.3_eV_of_the_conduction_band_bottom_percent": {"Si 3p": 81, "the rest": 19}, "shares_of_the_highest_filled_state_percent": {"Si 3p": 98, "the rest": 2}, "shares_of_the_lowest_empty_state_percent": {"Si 3p": 91, "the rest": 9}}, "structure": {"cell": {"a": 10.374, "c": 16.983}, "sites": [["Si", "4e", 0, 0, 0.1817], ["Si", "4f", "1/3", "2/3", 0.1804], ["Si", "6h", 0.5348, 0.0696, 0.25], ["Si", "6h", 0.7977, 0.5954, 0.25], ["Si", "12k", 0.1235, 0.247, 0.6386], ["Si", "12k", 0.4579, 0.9158, 0.1353], ["Si", "24l", 0.0499, 0.3306, 0.0645]], "relaxed_in": "r²SCAN", "starting_structure": "a calculated one from the Alexandria database"}, "ground_state": {"method": "r²SCAN", "program": "our DFT code", "energy_above_hull_meV_per_atom": 85, "magnetic_order": "none"}, "notes_on_the_results": {"notes": ["The remaining notes are on the crystal's structure and ground state.", "Another structure of this formula, a measured one (COD 4104917) in space group Fd-3m, lies 85 meV per atom below the crystal."]}, "run_times": {"this_property": ["Our DFT code, r²SCAN single point with density of states (68 atoms, 3×3×3 k-mesh, 196-point k-mesh for the density of states): 2.2 min on 16 vCPUs (AMD EPYC)."]}}